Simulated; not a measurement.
{"formula": "Sr3In2O5Br2", "space_group": "I4/mmm", "property": "Bader charges", "method": {"name": "r²SCAN+rVV10, with Bader's analysis of the density", "program": "our DFT code", "known_error": "In our tests on over 100 crystals, our DFT code's and VASP's mean charges of an element differed by 0.01 e in the median, and by about 0.3 e at most, in perchlorates, where our DFT code's match a calculation with all the electrons."}, "notes": ["Sites are numbered by element in the order of the structure's list, and are given only where an element's atoms differ by 0.05 e or more.", "A Bader charge is not an oxidation state: in a salt it's usually smaller, and in an alloy it also counts how the atoms share the space.", "Our own script averages the atoms' charges, and gives any maximum of the density on a bond between two like atoms of a non-metal or metalloid to those atoms.", "The remaining notes are on the crystal's structure and ground state.", "The gap of an oxide of Zn, Cd, In or tetravalent Sn in r²SCAN+rVV10 is often half the real one."], "caution": "The crystal's structure or ground state is in some doubt; see the notes after the results.", "structure": {"cell": {"a": 4.171, "c": 25.04}, "sites": [["Sr", "2a", 0, 0, 0], ["Sr", "4e", 0, 0, 0.1529], ["In", "4e", 0, 0, 0.4178], ["O", "2b", 0, 0, 0.5], ["O", "8g", 0, 0.5, 0.093], ["Br", "4e", 0, 0, 0.2952]], "relaxed_in": "r²SCAN+rVV10", "starting_structure": "a calculated one from the Alexandria database"}, "values": {"mean_charges_e": {"Sr": 1.61, "In": 1.91, "O": -1.41, "Br": -0.78}, "charges_of_unlike_sites_e": {"Sr1": 1.65, "Sr2": 1.59}, "mean_basin_volumes_Å3": {"Sr": 17.8, "In": 11.6, "O": 14.8, "Br": 33.6}}, "ground_state": {"method": "r²SCAN+rVV10", "program": "our DFT code", "energy_above_hull_meV_per_atom": 49, "magnetic_order": "none"}, "notes_on_the_results": {"notes": ["The remaining notes are on the crystal's structure and ground state.", "The crystal's strongest bonds, judged by their lengths, formed layers before its relaxation, and now form a three-dimensional network."]}, "run_times": {"this_property": ["Our DFT code, r²SCAN+rVV10 single point with Bader charges (12 atoms, 243 k-points): 23 s on 4 vCPUs (Intel Xeon)."]}}